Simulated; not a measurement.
{"material": "amorphous Zr₈₃Hf₁₀Al₇ oxide", "family": "amorphous high-κ oxides", "design": {"base": "Zr", "second": "Hf", "second_percent": 10, "third": "Al", "third_percent": 7, "fourth": null, "fourth_percent": 0, "nitrogen": 0}, "nominal_atomic_percent": {"Al": 2.36, "Hf": 3.37, "O": 66.27, "Zr": 27.99}, "method": "One cell of this glass, which learned potentials quenched from the melt and DFT then relaxed. One cell's values scatter about the glass's. Springs kept the hot anions from pairing. So fast a quench leaves more disorder than a real glass has, and the composition may really crystallise or unmix. VASP then calculated the cells in r²SCAN+rVV10 at one k-point, without spin. A cell counts as relaxed if no force is over 0.15 eV/Å. A learned potential proposes how the ions follow a strain or a field, and directions in which it slides are pinned. That can leave one cell's modulus a fifth too high. The moduli are Voigt's averages, an upper bound. Neighbours are counted within 1.32 times the cation's usual distance to its three nearest anions, and their means are over the cations. The mean bond length averages each kind of bond's median. The formation energy is from the elements' crystals and molecules, whose runs had their own cutoff and k-meshes, with no correction. The electrons' responses are plain r²SCAN's. The spectrum is of independent electrons on a finer mesh, with the empty bands raised by HSE06's shift. Tauc's line is fitted where α is 30,000 to 200,000 per cm, and no gap is given where it ends well below the cells' lowest transitions. The index is at 633 nm, from ε∞ in a finite field, with that spectrum's dispersion.", "check_against_measurements": {"summary": "Against measurements on dense films and bulk glasses of oxides and oxynitrides, this method's mean error, and its root-mean-square error in a change, were: density 1% low and 5% (45 cases); Young's modulus 18% low and 21% (29 cases); index 1% high and 3% (34 cases); dielectric constant κ 3% low and 37% (76 cases); Tauc gap 13% low and 23% (31 cases, and 1 with no value). Over amorphous materials of all sorts, they were 1% high and 2% for 50 bond lengths, and 1% high and 13% for 53 coordination numbers. No formation energy or thermal conductivity was compared.", "properties": {"density": {"bar": "met", "least_change_taken_as_resolved": "12%"}, "Young's modulus": {"bar": "missed, with an error in a change of 21% (23% among films), against a bar of 11% and 64% for predicting no change", "least_change_taken_as_resolved": "26%"}, "refractive index": {"bar": "missed, with an error in a change of 4.1% among films, against a bar of 3.5% and 19% for predicting no change", "least_change_taken_as_resolved": "7%"}, "dielectric constant κ": {"bar": "missed, with an error in a change of 37% (45% among films), against a bar of 15% and 90% for predicting no change", "least_change_taken_as_resolved": "57%"}, "Tauc gap": {"bar": "missed, with an error in a change of 23%, against a bar of 9% and 39% for predicting no change", "least_change_taken_as_resolved": "26%"}, "mean bond length": {"bar": "missed, with an error in a change of 2.7% among films, against a bar of 2% and 22% for predicting no change", "least_change_taken_as_resolved": "4%"}, "mean coordination number": {"bar": "missed, with an error in a change of 13% (15% among films), against a bar of 10% and 69% for predicting no change", "least_change_taken_as_resolved": "17%"}}}, "known_limit": "In the comparison with measurements, five of nine films with much La or Zr had a calculated κ of 1.6 to 1.8 times the measured one, though two of LaLuO₃ had a third too little. So a rise in κ that comes from adding either may not be real.", "atoms_in_the_cell": {"Al": 2, "Hf": 3, "O": 65, "Zr": 28}, "density_g_per_cm3": 5.376, "youngs_modulus_gpa": 116.879, "mean_coordination": 6.091, "mean_bond_length_angstrom": 2.106, "formation_energy_ev_per_atom": -3.609, "static_dielectric_constant": 17.842, "refractive_index": 2.093, "tauc_gap_ev": 5.095, "bulk_modulus_gpa": 113.632, "shear_modulus_gpa": 43.987, "electronic_dielectric_constant": 4.237, "hse06_gap_between_levels_at_gamma_ev": 5.171, "failures": [], "structure_from_the_learned_potential": {"cubic_cell_side_angstrom": 10.889, "positions_angstrom": {"Al": [[10.651, 1.542, 7.702], [0.04, 6.265, 9.962]], "Hf": [[10.049, 5.256, 4.551], [8.126, 5.038, 7.754], [4.011, 10.052, 8.609]], "O": [[10.579, 0.914, 2.39], [8.584, 0.173, 5.104], [2.19, 1.6, 1.332], [7.859, 2.184, 3.625], [10.304, 2.139, 9.309], [2.759, 6.974, 2.925], [7.801, 3.368, 8.884], [2.409, 9.472, 4.423], [9.341, 10.369, 9.589], [7.771, 4.013, 0.772], [2.854, 3.222, 9.619], [8.69, 1.557, 0.619], [5.883, 9.774, 5.507], [0.108, 8.003, 9.526], [5.752, 7.251, 5.619], [10.274, 3.373, 3.693], [0.648, 10.882, 10.757], [0.889, 5.183, 3.031], [0.09, 9.199, 2.061], [5.594, 9.883, 0.334], [2.903, 0.954, 6.039], [3.679, 8.529, 10.031], [6.341, 0.308, 2.418], [5.532, 1.972, 4.875], [3.568, 9.254, 6.735], [10.16, 2.384, 6.278], [1.482, 1.663, 8.129], [0.677, 8.222, 6.702], [4.627, 1.177, 8.169], [1.111, 5.429, 5.617], [3.698, 0.57, 3.086], [6.07, 7.15, 1.238], [10.227, 7.208, 3.874], [8.809, 8.573, 6.281], [1.858, 7.406, 0.524], [3.286, 6.757, 5.614], [7.024, 0.828, 9.192], [9.44, 5.492, 6.422], [8.217, 9.388, 0.751], [6.802, 4.245, 6.353], [1.933, 9.796, 8.432], [1.398, 1.659, 3.994], [1.456, 5.703, 8.99], [4.911, 4.967, 4.54], [10.663, 10.741, 7.194], [5.595, 4.479, 10.118], [8.143, 8.366, 8.644], [5.489, 1.924, 0.327], [3.954, 5.725, 0.639], [9.564, 5.256, 9.323], [5.847, 3.71, 2.419], [6.651, 6.378, 7.785], [8.148, 5.115, 3.919], [10.479, 6.151, 0.765], [4.834, 8.706, 2.921], [4.7, 3.855, 7.984], [3.714, 6.259, 7.984], [3.184, 0.324, 10.19], [3.121, 3.666, 5.852], [0.159, 10.421, 4.622], [5.862, 9.327, 8.334], [0.315, 3.305, 0.497], [7.856, 9.2, 3.515], [2.909, 3.587, 3.1], [2.771, 9.669, 1.414]], "Zr": [[1.764, 9.196, 10.379], [1.419, 1.863, 10.271], [6.728, 0.36, 4.444], [9.801, 10.684, 0.802], [10.018, 1.522, 4.52], [5.056, 5.496, 6.549], [3.819, 7.726, 1.274], [1.004, 3.068, 2.436], [9.309, 3.489, 10.42], [1.547, 10.685, 2.892], [3.197, 2.453, 7.493], [4.197, 0.436, 1.088], [1.677, 10.121, 6.309], [6.863, 8.304, 6.924], [7.307, 9.899, 9.78], [2.701, 5.318, 4.204], [5.94, 2.472, 9.226], [6.683, 3.892, 4.359], [7.118, 2.164, 1.686], [5.999, 5.134, 1.012], [3.494, 2.082, 4.413], [1.778, 6.59, 7.094], [0.625, 7.075, 2.117], [6.639, 9.011, 1.956], [3.609, 5.063, 9.6], [9.553, 9.038, 4.512], [4.227, 8.545, 4.894], [9.977, 9.063, 8.13]]}}, "structure_relaxed_by_dft": {"cubic_cell_side_angstrom": 10.892, "positions_angstrom": {"Al": [[10.648, 1.544, 7.7], [0.036, 6.257, 9.961]], "Hf": [[10.056, 5.258, 4.549], [8.124, 5.035, 7.758], [4.012, 10.065, 8.596]], "O": [[10.58, 0.937, 2.393], [8.598, 0.17, 5.107], [2.185, 1.593, 1.336], [7.869, 2.184, 3.638], [10.307, 2.111, 9.316], [2.779, 6.978, 2.919], [7.802, 3.356, 8.883], [2.415, 9.492, 4.412], [9.337, 10.343, 9.602], [7.765, 3.998, 0.77], [2.857, 3.208, 9.628], [8.69, 1.553, 0.61], [5.896, 9.769, 5.506], [0.125, 7.985, 9.495], [5.739, 7.247, 5.631], [10.279, 3.385, 3.689], [0.649, 10.876, 10.772], [0.89, 5.192, 3.024], [0.081, 9.218, 2.082], [5.58, 9.847, 0.362], [2.892, 0.977, 6.033], [3.675, 8.537, 10.019], [6.363, 0.298, 2.438], [5.532, 1.98, 4.881], [3.572, 9.275, 6.729], [10.162, 2.397, 6.279], [1.478, 1.664, 8.127], [0.669, 8.237, 6.668], [4.61, 1.18, 8.169], [1.104, 5.435, 5.612], [3.712, 0.586, 3.085], [6.088, 7.143, 1.265], [10.255, 7.212, 3.893], [8.809, 8.585, 6.287], [1.866, 7.426, 0.528], [3.271, 6.766, 5.617], [7.004, 0.797, 9.188], [9.432, 5.512, 6.418], [8.215, 9.397, 0.766], [6.803, 4.236, 6.36], [1.926, 9.805, 8.421], [1.408, 1.685, 3.988], [1.453, 5.692, 8.994], [4.922, 4.978, 4.526], [10.658, 10.749, 7.198], [5.586, 4.452, 10.14], [8.14, 8.347, 8.654], [5.503, 1.892, 0.326], [3.968, 5.755, 0.621], [9.564, 5.245, 9.326], [5.849, 3.679, 2.424], [6.645, 6.368, 7.792], [8.148, 5.124, 3.919], [10.485, 6.182, 0.765], [4.84, 8.728, 2.928], [4.7, 3.855, 7.994], [3.705, 6.255, 7.978], [3.176, 0.309, 10.189], [3.135, 3.695, 5.848], [0.174, 10.455, 4.631], [5.855, 9.32, 8.344], [0.311, 3.313, 0.487], [7.878, 9.175, 3.538], [2.914, 3.601, 3.088], [2.775, 9.676, 1.413]], "Zr": [[1.76, 9.196, 10.365], [1.419, 1.856, 10.266], [6.734, 0.369, 4.464], [9.803, 10.684, 0.819], [10.017, 1.533, 4.514], [5.05, 5.492, 6.548], [3.836, 7.763, 1.251], [1.004, 3.078, 2.426], [9.306, 3.468, 10.422], [1.555, 10.705, 2.89], [3.191, 2.467, 7.489], [4.195, 0.424, 1.091], [1.673, 10.138, 6.305], [6.865, 8.298, 6.932], [7.305, 9.881, 9.795], [2.703, 5.329, 4.198], [5.943, 2.464, 9.232], [6.689, 3.893, 4.366], [7.12, 2.153, 1.693], [5.996, 5.129, 1.031], [3.497, 2.103, 4.405], [1.761, 6.594, 7.098], [0.637, 7.083, 2.128], [6.657, 8.993, 1.988], [3.612, 5.058, 9.6], [9.583, 9.045, 4.524], [4.227, 8.546, 4.894], [9.974, 9.064, 8.121]]}}, "run_times": ["melt and quench on the learned potential PET-MAD-S 1.6 (with VASP's single points, to correct its pressure), 6 runs (98 to 101 atoms): 5,197 to 9,145 s each on 4 vCPUs (AMD EPYC).", "r²SCAN+rVV10 relaxation in VASP, 6 runs (98 to 101 atoms): 273 to 505 s each on 16 vCPUs (AMD EPYC, Intel Xeon).", "r²SCAN response to a field in VASP, 4 runs (98 to 101 atoms): 923 to 2,390 s each on 16 vCPUs (AMD EPYC, Intel Xeon).", "r²SCAN+rVV10 force constants in VASP, 4 runs (98 to 101 atoms): 450 to 669 s each on 16 vCPUs (AMD EPYC).", "r²SCAN+rVV10 elastic constants in VASP, 6 runs (98 to 101 atoms): 580 to 1,474 s each on 16 vCPUs (AMD EPYC, Intel Xeon).", "HSE06 levels in VASP, 4 runs (98 to 101 atoms): 183 to 241 s each on 16 vCPUs (AMD EPYC, Intel Xeon).", "r²SCAN optical spectrum in VASP, 4 runs (98 to 101 atoms): 668 to 1,100 s each on 16 vCPUs (AMD EPYC)."]}